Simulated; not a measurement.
{"formula": "AlN", "space_group": "P4_2/mnm", "property": "doping limits", "method": {"name": "r²SCAN supercells of the charged native defects, at one k-point, corrected for their size, and set against HSE06's band edges", "program": "VASP 6.6.1, with our DFT code for the band edges and the permittivity, and pydefect 0.10.1 for the correction", "known_error": "Where two crystals' limits differed by 0.75 eV or more, the one with the lower value had reached the higher measured carrier density in 26 of 26 p-type pairs, mostly against three oxides, and 36 of 47 n-type ones, and in wide gaps the limits can be too hopeful by 0.7 eV or more."}, "notes": ["The limits are from vacancies of Al and N; interstitial Al and N; the antisites N on Al and Al on N. Net charges are in brackets, with any spin. With its electrons paired, each is taken at its usual charges, or, if it has none, at growing charges of both signs, up to one that is too great for it, and beyond 4 only as far as its ions' full charges lead. Unpaired electrons are tried where one of those states has a level for them. A listed state needn't be the defect's stable one anywhere in the gap, and at a high charge may include carriers that the host traps beside it. The supercell has 64 atoms, and its images lie 9.7 Å apart. There, at one mean-value k-point, away from Γ, VASP relaxed 73 defect structures with PBEsol, and then, with r²SCAN, each defect's best at each charge that it held. A relaxation stops, often at its first step in the second functional, once it is predicted to gain under 4 meV more in the first or 8 meV in the second, and that gain is counted. One that runs out of steps may have up to 50 meV left. The size correction (after Kumagai and Oba) uses a static permittivity of 6.9 to 8.3 by axis.", "A limit is the Fermi level at which the first of these native defects costs nothing, and says nothing of whether a dopant dissolves or is shallow.", "The remaining notes are on the crystal's structure and ground state.", "The gap in r²SCAN is typically 20 to 30% too narrow, by our tests."], "caution": "Some of these results are doubtful; see the notes after them.", "values": {"host_band_gap_eV": 5.2, "p_type_limit_above_valence_band_eV": 0.35, "n_type_limit_below_conduction_band_eV": -0.65, "growth_for_these_limits": "the best for each doping", "are_only_lower_bounds": true}, "structure": {"cell": {"a": 5.286, "c": 3.1}, "sites": [["Al", "4f", 0.1768, 0.1768, 0], ["N", "4g", 0.1848, 0.8152, 0]], "relaxed_in": "r²SCAN", "starting_structure": "a calculated one from the Open Quantum Materials Database"}, "ground_state": {"method": "r²SCAN", "program": "our DFT code", "energy_above_hull_meV_per_atom": 33, "magnetic_order": "none"}, "notes_on_the_results": {"notes": ["Aligned by the mean electrostatic potential, HSE06's valence-band top lies 0.66 eV below r²SCAN's, and its conduction-band bottom 0.04 eV above r²SCAN's, whose gap is 4.51 eV with the supercell's settings. The chemical potentials are bounded by the crystal's competing phases, calculated in our DFT code with r²SCAN at 0 K, and by N₂ at 1000 K and 1 bar, with free energies from CODATA and the NIST-JANAF tables. Any lower form of its own formula is ignored.", "p-type limit: 0.35 eV, counted from the valence-band top into the gap. With the Fermi level there, interstitial Al (3+) costs nothing. This is in the growth that favours p-type doping most, with chemical potentials, counted from the elements at 0 K, of −2.17 eV for Al and −1.03 eV for N, in equilibrium with N₂ gas at 1000 K and 1 bar.", "In that growth, with the Fermi level at the valence-band top, the formation energies, in the order in which the donors would pin it, are −1.04 eV for interstitial Al (3+), −0.28 eV for the N vacancy (3+), −0.10 eV for Al on N (4+), 0.23 eV for the N vacancy (2+, spin 1/2), 0.67 eV for Al on N (5+, spin 1/2), 2.75 eV for Al on N (6+), 2.17 eV for Al on N (3+, spin 1/2), 1.12 eV for the N vacancy (+), 3.86 eV for interstitial N (3+), 3.14 eV for interstitial Al (2+, spin 1/2), 3.16 eV for interstitial N (2+, spin 1/2), 4.84 eV for Al on N (2+), 5.79 eV for N on Al (2+), 3.51 eV for interstitial N (+, spin 1), 6.86 eV for N on Al (+, spin 1/2) and 8.43 eV for Al on N (+, spin 1/2). Where a defect costs more at a greater charge, by these energies it never takes that charge with the Fermi level in the gap. Interstitial Al (3+) has 4 N at 1.92 Å.", "n-type limit: −0.65 eV, counted from the conduction-band bottom into the gap, and so inside the band. Only with the Fermi level there would the Al vacancy (3−) cost nothing. This is in the growth that favours n-type doping most, with chemical potentials, counted from the elements at 0 K, of 0.00 eV for Al and −3.20 eV for N, in equilibrium with elemental Al.", "In that growth, with the Fermi level at the conduction-band bottom, the formation energies, in the order in which the acceptors would pin it, are 1.94 eV for the Al vacancy (3−), 3.56 eV for interstitial N (3−), 3.66 eV for the N vacancy (3−), 5.13 eV for the N vacancy (4−, spin 1/2), 2.75 eV for the N vacancy (2−, spin 1/2), 9.15 eV for N on Al (6−), 9.01 eV for N on Al (5−, spin 1/2), 3.88 eV for the Al vacancy (2−, spin 1/2), 8.24 eV for N on Al (4−), 8.49 eV for Al on N (4−), 4.65 eV for interstitial N (2−, spin 1/2), 7.70 eV for N on Al (3−, spin 1/2), 2.57 eV for the N vacancy (−), 8.08 eV for Al on N (3−, spin 1/2), 7.15 eV for Al on N (2−), 4.45 eV for interstitial N (−), 10.27 eV for N on Al (2−), 7.72 eV for Al on N (−, spin 1/2) and 10.88 eV for N on Al (−, spin 1/2). Where a defect costs more at a greater charge, by these energies it never takes that charge with the Fermi level in the gap. Around the Al vacancy (3−), its 4 nearest N (at first 1.86 to 1.91 Å away) move about 0.25 Å outwards.", "HSE06 often falls short in a gap this wide. DD-RSH-CAM, a hybrid whose exact exchange follows the crystal's screening in r²SCAN, puts the band edges 6.1 eV apart, by our DFT code and without spin–orbit coupling. With its edges in place of HSE06's, the same defects would give a p-type limit of 1.02 eV and an n-type limit of −0.39 eV. In our tests on four oxides and nitrides, published n-type limits lay within about 0.2 eV of DD-RSH-CAM's, and three p-type ones between the two hybrids'.", "N on Al (4+) and N on Al (3+) are left out, since each doesn't hold that charge here, and takes electrons from the valence band or from distant atoms. Whether a defect holds a charge was tested only in PBEsol or r²SCAN, so a state that is left out might be held with the Fermi level between r²SCAN's band edge and HSE06's. The p-type limit lies beyond r²SCAN's own band edge, so such a state could pin the Fermi level sooner.", "A separate study of interstitial Al found a state at a charge of +3 that isn't counted here. In the same growth it would put the p-type limit at 0.63 eV, so the one that is given may be too hopeful.", "The remaining notes are on the crystal's structure and ground state.", "The crystal lies 33 meV per atom above another structure of this formula, a measured one (COD 9008860) in space group P6_3mc."]}, "run_times": {"this_property": ["Our DFT code, r²SCAN single point (8 atoms, 90 k-points): 4 s on 4 vCPUs (AMD EPYC).", "Our DFT code, HSE06 single point with band energies (8 atoms, 54 k-points, bands at 1 k-point): 7 s on 16 vCPUs (AMD EPYC).", "Our DFT code, r²SCAN single point with band energies (8 atoms, 250 k-points, bands at 4 k-points): 5 s on 4 vCPUs (AMD EPYC).", "Our DFT code, r²SCAN DFPT Γ-point phonons, permittivity and Born charges with their ground state (8 atoms, 90 k-points, further k-points of its own for the field's response): 16 s on 4 vCPUs (AMD EPYC).", "pydefect, finite-size charge corrections, 109 runs: 1 to 3 s each on 4 vCPUs, summing to 4.1 min.", "Our DFT code, r²SCAN DFPT permittivity and Born charges with their ground state (8 atoms, 90 k-points, further k-points of its own for the field's response): 10 s on 4 vCPUs (AMD EPYC).", "Our DFT code, RPA@r²SCAN dielectric matrix at one q-point with its ground state (8 atoms, 8 k-points, 777 empty bands, 150 eV screening cutoff): 15 s on 4 vCPUs (Intel Xeon).", "Our DFT code, DD-RSH-CAM single point (8 atoms, 54 k-points): 7 s on 16 vCPUs (Intel Xeon).", "Our DFT code, DD-RSH-CAM's screened stand-in single point with band energies (8 atoms, 54 k-points, bands at 1 k-point): 8 s on 16 vCPUs (Intel Xeon).", "Its runs, timed or not, include those on the perfect crystal, and any on an element, but not those behind its hull of competing phases."]}}